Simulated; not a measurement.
{"formula": "NiFe2O4", "space_group": "Imma", "property": "the optical frequencies, with the atoms that move in each", "method": {"name": "lattice dynamics at Γ, starting from the crystal as relaxed in optB88-vdW", "program": "VASP 6.6.1", "run_in": "optB88-vdW", "as_run": ["VASP calculated the vibrations at Γ from displacements in optB88-vdW, for the relaxed crystal, in its magnetic order."], "in_general": "The harmonic frequencies at the zone centre of the primitive cell are calculated in the ground state's own method and magnetic order, for a metal or an insulator. They leave out the longitudinal shift, anharmonicity and the rest of the zone, so they can't show that a crystal is stable. Against 15 or more crystals' measurements, r²SCAN's and HSE06's highest frequency was typically 2 or 3% off, more if soft. Our DFT code gives the force constants, or VASP the forces on displaced atoms, from which our own scripts take them. The scripts impose the crystal's symmetry and the acoustic sum rule, and find the modes.", "caveats": ["The ground state's runs didn't search the filling of the open d or f shell, so a state of lower energy, perhaps with a gap, may have been missed.", "The real crystal is a cubic inverse spinel, with Ni and Fe mixed on the octahedral sites. This is an ordered model of it, in Imma, whose a and b axes lie at 45° to the cube's."]}, "notes": ["VASP calculated the vibrations at Γ from displacements in optB88-vdW, for the relaxed crystal, in its magnetic order."], "structure": {"cell": {"a": 5.868, "b": 5.913, "c": 8.266}, "sites": [["Ni", "4a", 0, 0, 0], ["Fe", "4c", 0.25, 0.25, 0.25], ["Fe", "4e", 0, 0.25, 0.6239], ["O", "8h", 0, 0.0112, 0.2481], ["O", "8i", 0.24, 0.25, 0.0075]], "relaxed_in": "optB88-vdW", "starting_structure": "a calculated one from the Materials Project"}, "values": {"lowest_optical_vibration_at_Γ_in_cm⁻¹": 109, "highest_vibration_at_Γ_without_the_longitudinal_shift_in_cm⁻¹": 608}, "notes_on_the_results": {"notes": ["Optical vibrations at Γ in cm⁻¹, each with the element that has the largest share of its kinetic energy: 109 (88% Fe), 114 (95% Fe), 123 (74% Fe), 134 (49% Ni), 152 (69% Ni), 184 (85% Ni), 187 (58% Fe), 192 (77% Fe), 194 (50% Fe), 195 (77% Fe), 200 (75% Fe), 273 (100% O), 278 (73% O), 284 (99% O), 297 (99% O), 298 (51% Fe), 299 (99% O), 302 (100% O), 312 (57% Fe), 314 (81% Fe), 330 (70% Fe), 348 (70% O), 351 (69% O), 363 (87% O), 367 (86% O), 377 (80% O), 401 (90% O), 415 (90% O), 416 (89% O), 429 (98% O), 437 (98% O), 532 (88% O), 538 (85% O), 541 (86% O), 543 (87% O), 543 (86% O), 547 (89% O), 599 (100% O), 608 (97% O).", "Each element's frequency in cm⁻¹, if one of its atoms moved in every primitive cell, all in step, with the other atoms held, as a root mean square over sites and directions: Ni 235, Fe 252 and O 415. The root mean square of all the frequencies at Γ, with the three acoustic ones as zero, is 352 cm⁻¹."]}, "run_times": {"this_calculation": ["VASP, optB88-vdW forces in one displaced cell for Γ phonons, 20 runs (14 atoms, 576 k-points, spin-polarised): 11 to 87 min each on 16 vCPUs (AMD EPYC), summing to 12 h."]}}